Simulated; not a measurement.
{"formula": "Hf3AsN", "space_group": "Cmcm", "property": "relaxed structure and formation energy", "method": {"name": "r²SCAN", "program": "dft", "known_error": "On compounds other than oxides and halides in our tests, it missed measured formation enthalpies by 0.06 eV per atom and volumes by 1.6% on average. Its competing phases and elements may have used any of our builds. Put on one zero, their energies agreed within 0.13 meV per atom in nine of ten, but about one magnetic run in fifty ended in another state."}, "notes": ["A learned potential took the relaxation's first steps, and DFT finished it. No distortion of lower symmetry was looked for, except any that an order of spins or orbitals brings, so the crystal may be unstable against one.", "The values with spin–orbit coupling rest on a further run, with no atom moved. All the others leave it out.", "The hull is built from a list of measured and predicted phases of these elements, in the same method. Most of those were relaxed by a learned potential and then loosely by DFT, which in a few left the potential's cell as it was.", "In our tests the cohesive energies of 22 transition metals missed by 0.4 eV per atom on average, and a compound carries its elements' errors in proportion.", "The states at the Fermi level are averaged over about 0.1 eV.", "A label such as Hf1 counts that element's sites, in the structure's order.", "The formation energy is relative to hcp Hf, black As (not its usual form) and N₂ molecules.", "Our list of phases has no other structure of this formula, so none was compared."], "structure": {"cell": {"a": 3.42, "b": 11.116, "c": 8.412}, "sites": [["Hf", "4c", 0, 0.0572, 0.25], ["Hf", "8f", 0, 0.3669, 0.0557], ["As", "4c", 0, 0.7431, 0.25], ["N", "4a", 0, 0, 0]], "relaxed_in": "r²SCAN", "before_relaxation": {"source": "a calculated one from the Alexandria database", "space_group": "Cmcm", "cell": {"a": 3.435, "b": 11.155, "c": 8.457}, "sites": [["Hf", "4c", 0, 0.0566, 0.25], ["Hf", "8f", 0, 0.3682, 0.0554], ["As", "4c", 0, 0.7431, 0.25], ["N", "4a", 0, 0, 0]]}}, "values": {"formation_energy_eV_per_atom": -1.332, "energy_above_hull_meV_per_atom": 0, "cohesive_energy_eV_per_atom": 6.68, "band_gap_eV": 0.0, "states_at_fermi_level_per_eV_per_atom": 0.28, "unenhanced_sommerfeld_coefficient_mJ_per_K2_per_mol_of_atoms": 0.66, "density_g_per_cm3": 12.97, "volume_Å3_per_atom": 15.99, "magnetic_order": "none", "formation_energy_with_spin_orbit_eV_per_atom": -1.334, "band_gap_with_spin_orbit_eV": 0.0, "states_at_fermi_level_with_spin_orbit_per_eV_per_atom": 0.27, "dimensions_of_bonding": 3, "is_polar": false, "nearest_neighbours_Å": {"Hf–N": 2.2, "Hf–As": 2.68}, "neighbours": {"Hf1": "2 N at 2.20 Å (146° apart), 2 As at 2.68 Å and 10 Hf (4 at 3.17, 4 at 3.20 and 2 at 3.42 Å) [1 more As at 3.49 Å]", "Hf2": "2 N at 2.31 Å (96° apart), 3 As (2 at 2.74 and 1 at 2.85 Å) and 10 Hf at 3.10 to 3.42 Å", "As": "8 Hf (2 at 2.68, 4 at 2.74 and 2 at 2.85 Å)", "N": "6 Hf (2 at 2.20 and 4 at 2.31 Å)"}, "lowest_mixture_of_other_formulas": [{"formula": "Hf3As2", "space_group": "Pnma", "share_of_atoms": 0.5, "formation_energy_eV_per_atom": -1.02, "structure_is_from": "the Materials Project"}, {"formula": "Hf3N2", "space_group": "R-3m", "share_of_atoms": 0.5, "formation_energy_eV_per_atom": -1.608, "structure_is_from": "the Materials Project"}], "energy_above_that_mixture_meV_per_atom": -18}, "notes_on_the_results": {"notes": ["Through its 2 As and 2 N, Hf1 shares edges with 6 Hf, and corners with 12 Hf (Hf–N/As–Hf 79 to 180°). Through its 3 As and 2 N, Hf2 shares edges with 9 Hf, and corners with 13 Hf (Hf–N/As–Hf 90 to 180°).", "The relaxed crystal is itself among the listed phases, one from Alexandria.", "No lower state came from starting with parallel spins.", "Its electrons could fill whole bands, but these overlap the next by at least 1.21 eV."]}, "run_times": {"relaxation_and_ground_state": ["The learned potential PET-MAD, first guess at the structure, which DFT may not use (10 atoms): 17 s on 4 vCPUs (Intel Xeon).", "r²SCAN single point, 5 runs (10 atoms): from 9 s (240 k-points, light settings) to 25 s (81 k-points, spin-polarised) on 4 vCPUs, summing to 89 s.", "r²SCAN relaxation (10 atoms, 288 k-points, 6 steps): 61 s on 4 vCPUs (Intel Xeon Platinum 8488C).", "r²SCAN single point with band energies (10 atoms, 288 k-points, bands at 238 k-points): 27 s on 4 vCPUs (AMD EPYC 9R45).", "r²SCAN single point with density of states (10 atoms, 108 k-points, 864-point k-mesh for the density of states): 16 s on 4 vCPUs (AMD EPYC 9R45).", "r²SCAN+SOC single point with density of states (10 atoms, 108 k-points, 864-point k-mesh for the density of states): 4 s on one H100 GPU.", "Together these used 14 vCPU-minutes and 4 s of an H100."]}}